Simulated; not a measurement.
{"formula": "LiSr2(CN2)I3", "space_group": "Fd-3m", "property": "orbital make-up of the electronic states", "method": {"name": "r²SCAN, with Löwdin's projections of the states", "program": "our DFT code", "known_error": "In our tests on 61 crystals, our DFT code and VASP agreed within 0.05 eV on a centre and 1 point on a share nine times in ten, but another choice of orbitals often changes a share by 10 to 60% of itself, and typically moves a centre by 0.1 eV, or by 0.3 for an early metal's d and 0.7 for a metal's p."}, "notes": ["Our DFT code projects the states on free atoms' orbitals, made orthogonal by Löwdin's method, and our own script averages over energy, so counts and shares are approximate.", "A shell's centre is the mean energy of the middle 80% of its filled states, over all its element's atoms, and its marks are the means around their 10% and 90% points. Its count includes its share of the bonds, so a formally empty shell has one too.", "What a shell has below the lowest energy that is counted, as in the 2s bands of N, O and F, is left out, so its count can be short.", "Energies are from the valence-band top, and states are counted down to −12 eV. A shell may have gaps between its marks, so its centre is a mean and needn't be a level. Weight in a distant band can pull a mark far out, and the centre too.", "The shares of the highest filled and the lowest empty state are means over any states that are degenerate with them. Those within 0.3 eV can differ, since a flatter band nearby can outweigh that state.", "The rest of the states lies in shells that aren't named, such as most elements' outer s, or in no orbital, as between the atoms. Most metals' empty p shells aren't projected on, so their neighbours' counts and shares take in part of that weight.", "The empty d shell of Sr is projected on for the shares, and not for the counts.", "The d shell of Sr is wide enough to take in part of the neighbours' states, so its weight in the filled states can be too high.", "These states are calculated without spin–orbit coupling, which would split I 5p.", "The remaining notes are on the crystal's structure and ground state.", "The gap in r²SCAN is typically 20 to 30% too narrow, by our tests.", "With spin–orbit coupling a gap in r²SCAN is usually too narrow, so it needn't be nearer the real one than the gap without."], "caution": "The crystal's structure or ground state is in some doubt; see the notes after the results.", "values": {"filled_shells": {"C 2p": {"electrons_per_atom": 1.9, "centre_eV": -4.33, "lower_mark_eV": -4.4, "upper_mark_eV": -4.0}, "N 2p": {"electrons_per_atom": 4.1, "centre_eV": -2.58, "lower_mark_eV": -5.0, "upper_mark_eV": -0.2}, "I 5p": {"electrons_per_atom": 5.7, "centre_eV": -1.31, "lower_mark_eV": -2.5, "upper_mark_eV": -0.2}}, "shares_within_0.3_eV_of_the_valence_band_top_percent": {"I 5p": 54, "N 2p": 40, "Sr 4d": 4, "the rest": 2}, "shares_within_0.3_eV_of_the_conduction_band_bottom_percent": {"Sr 4d": 66, "C 2p": 19, "N 2p": 7, "I 5p": 1, "the rest": 7}, "shares_of_the_highest_filled_state_percent": {"I 5p": 79, "N 2p": 19, "Sr 4d": 1, "the rest": 1}, "shares_of_the_lowest_empty_state_percent": {"Sr 4d": 67, "C 2p": 20, "N 2p": 7, "I 5p": 1, "the rest": 5}}, "structure": {"origin_choice": 2, "cell": {"a": 15.328}, "sites": [["Li", "16c", 0, 0, 0], ["Sr", "32e", 0.283, 0.283, 0.283], ["C", "16d", 0.5, 0.5, 0.5], ["N", "32e", 0.4536, 0.4536, 0.4536], ["I", "48f", 0.3235, 0.125, 0.125]], "relaxed_in": "r²SCAN", "starting_structure": "a measured one from the Crystallography Open Database"}, "ground_state": {"method": "r²SCAN", "program": "our DFT code", "energy_above_hull_meV_per_atom": 0, "magnetic_order": "none"}, "notes_on_the_results": {"notes": ["The remaining notes are on the crystal's structure and ground state.", "The ground state's band edges weren't searched for again with spin–orbit coupling, so its gap with that may be too wide."]}, "run_times": {"this_property": ["Our DFT code, r²SCAN single point with density of states, 2 runs (36 atoms, 3×3×3 k-mesh, 7×7×7 k-mesh for the density of states): 49 to 55 s each on 16 vCPUs (AMD EPYC).", "Of these, the runs added for the analysis of the shells (methods run: r²SCAN) used 13 vCPU-minutes.", "Of these, the runs added for the analysis of the band edges (methods run: r²SCAN) used 15 vCPU-minutes.", "A calculation may also rest on runs that weren't added for it."]}}